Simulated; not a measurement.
{"fragment": "Al(C2H5)2(CH3O)", "formula": "AlC5H13O", "face": "D0₂₃-ZrAl₃(110)", "about": "Part of a network of reactions for the thermal atomic layer deposition of ZrAl3 on itself. The slab was cut from the crystal at rev-vdW-DF2's lattice (a = 4.007, c = 17.296 Å), and is 8.6 Å thick, with its lowest 57% of atoms held and Al outermost. In rev-vdW-DF2 it had the lowest surface energy of 26 endings of 5 low-index faces that aren't polar, each in its smallest cell, at chemical potentials midway between those of the film's equilibria with its two neighbouring solids. In rev-vdW-DF2's tests of this slab with Cl, CO and an adatom, a finer k-mesh than the energies' moved an energy of adsorption by up to 0.03 eV (1.9%), a wider cell (where the site was the same) by 0.01 eV (0.7%), and more held layers by 0.05 eV (3.6%), where the percentages are of those energies' mean size. The film is taken to be this form of the crystal, though it may grow in another, or be amorphous.", "method": "Plane-wave PAW DFT. rev-vdW-DF2 made the structures and vibrations, from starts that learned potentials proposed, and r²SCAN+rVV10, optB88-vdW and RPBE are single points on those structures. optB88-vdW is close kin to rev-vdW-DF2, so their agreement shows little, and RPBE has no dispersion, so it binds large fragments too weakly. A star marks what is adsorbed. Each fragment is alone in its cell on a clean face, where a film that grows is crowded and rough. Energies are electronic, with no zero-point energy unless they say so. The slab is Al66Zr18, with its lowest 48 atoms held, in a cell of 1.47 nm² by 27.5 Å, with a dipole correction. Its k-mesh is 2×2 shifted for structures and 3×3 shifted for energies, which are extrapolated from a Gaussian smearing of 0.2 eV. Each energy had a search for lower electronic states. rev-vdW-DF2's also tested for a magnet, and the other methods have spin only where it found one. Free molecules and solids were relaxed in rev-vdW-DF2 too, in cells and meshes of their own, and each method has one cutoff for them and the slab. Atoms count as bonded within 1.22 times the sum of their covalent radii plus 0.1 Å, and hollows of different stacking aren't told apart. Wavenumbers are with the slab held still, so by the reduced mass the stretch of a bond to one of its atoms is too low, by up to about half where that atom is much the lighter.", "search": "The learned potential PET-MAD relaxed 112 starts, which were made by docking it at random sites. It then tried 96 changes to the lowest. Another learned potential relaxed 144 more starts. DFT relaxed 5 of the proposed structures.", "known_errors": ["Against 9 binding energies of H, O and small molecules on Ru, Rh and Ir, derived from measurements, the mean absolute error was 0.33 eV (29% of the mean size) in rev-vdW-DF2, 0.49 (43%) in r²SCAN+rVV10, 0.33 (29%) in optB88-vdW and 0.29 (25%) in RPBE. In rev-vdW-DF2, all of them were too strong. RPBE's error is mostly that of NH₃ and two alkanes, which it binds too weakly or not at all. In rev-vdW-DF2, 7 differences between them of over 0.2 eV (0.61 on average) were 25% off, and 100% had the right sign. So rev-vdW-DF2 missed our pass mark (0.2 eV and 25%, with differences under 50% off and 85% right in sign). Trends between faces are barely tested. No measured case had a halogen, a precursor or a large ligand, or was on Mo or a compound.", "In all 26 whole reactions that were checked against tabulated enthalpies (of metal halides, carbonyls and RuO₄), all four methods put the way from the gaseous precursor to the film too far uphill, by a mean 1.6 to 1.9 eV a molecule (47% to 57% of the mean size). Their spread doesn't show this error, and how it's shared among the steps is unknown.", "A random 75 early fragments were searched again, about three times as hard and from another seed. In rev-vdW-DF2 that found a state over 0.1 eV lower (3% of a mean formation energy) in 6 of them, by at most 0.8 eV. The larger ones among them had had about 50 to 65 starts on PET-MAD, where later ones have 112."], "first_starts_that_became_something_else_on_PET-MAD": {"Al(C2H5)(CH3O)* + C2H5*": 15}, "adsorption_energy_eV": {"reaction": "Al(C2H5)2(CH3O)(g) → Al(C2H5)2(CH3O)*", "rev-vdW-DF2": -2.08, "r²SCAN+rVV10": -2.27, "optB88-vdW": -2.09, "RPBE": -0.85, "range": "1.42 eV, 78% of their mean size (0.19 eV without RPBE)", "signs": "agree"}, "formation_energy_eV": {"reaction": "Al(solid) + 5 CH4(g) + H2O(g) → Al(C2H5)2(CH3O)* + 4.5 H2(g)", "rev-vdW-DF2": 1.18, "r²SCAN+rVV10": 1.42, "optB88-vdW": 0.9, "RPBE": 3.02, "range": "2.12 eV, 130% of their mean size (0.52 eV without RPBE)", "signs": "agree"}, "desorption": {"about": "Whole, by detailed balance with an ideal gas, assuming that every collision sticks with no barrier, on 15 sites a nm². It may react sooner. The adsorbate's atoms vibrate harmonically on a rigid slab, with imaginary modes and those under 50 cm⁻¹ raised to that, which understates the entropy of what is loosely bound.", "°C": [200, 300, 400], "rev-vdW-DF2_zero_point_change_on_adsorbing_eV": 0.01, "free_energy_of_adsorption_at_10_Pa_eV": {"rev-vdW-DF2": [-0.6, -0.31, -0.01], "r²SCAN+rVV10": [-0.8, -0.5, -0.21], "optB88-vdW": [-0.62, -0.32, -0.02], "RPBE": [0.62, 0.92, 1.21]}, "log10_rate_constant_per_s": {"rev-vdW-DF2": [-2.6, 1.1, 3.7], "r²SCAN+rVV10": [-4.7, -0.6, 2.2], "optB88-vdW": [-2.7, 1.0, 3.6], "RPBE": [10.5, 11.9, 12.9], "range": [15.2, 12.5, 10.7], "range_without_RPBE": [2.1, 1.7, 1.5]}}, "in_rev-vdW-DF2": {"bonded": "Al to 4 Al and 1 Zr; C to 1 Al; O to 1 Al", "bonds_to_the_slab_Å": {"Al1–Al(s)": [2.79, 2.87, 3.08, 3.08], "Al1–Zr(s)": [2.87], "C9–Al(s)": [2.11], "O20–Al(s)": [1.9]}, "own_bonds_Å": {"Al1–C2": 1.99, "C2–C5": 1.54, "Al1–C9": 2.51, "C9–C12": 1.53, "Al1–O20": 1.88, "C16–O20": 1.44}, "bader_charge_e": -1.07, "bader_charges_e": {"Al1": 1.41, "C2": -0.65, "C5": 0.04, "C9": -0.71, "C12": 0.03, "C16": 0.47, "O20": -1.46}, "work_function_eV": {"clean": 4.21, "with_it": 3.85}, "d_band_centre_of_the_bonded_atoms_when_clean_eV": 1.24, "largest_move_of_a_slab_atom_Å": 0.29, "wavenumbers_cm-1": "35 52 57 63 78 96 113 140 147 161 167 185 187 210 231 263 290 379 410 453 539 565 589 875 900 934 945 973 985 994 1128 1153 1165 1174 1204 1214 1357 1358 1383 1386 1417 1433 1438 1440 1441 1449 1459 2850 2890 2909 2912 2916 2918 2922 2964 2972 2978 2980 2984 3027", "poses_and_their_eV_above_it_on_the_structures_mesh": [["Al to 4 Al and 1 Zr; C to 1 Al; O to 1 Al", 0.0], ["Al to 2 Al and 1 Zr; C to 1 Al; O to 1 Al", 0.03]], "structure_Å": "Al1 0.00 0.00 1.35; C2 -1.20 -0.73 2.76; H3 -1.47 -1.75 2.42; H4 -2.15 -0.17 2.75; C5 -0.66 -0.79 4.20; H6 -0.43 0.21 4.59; H7 -1.39 -1.24 4.90; H8 0.26 -1.40 4.26; C9 -0.29 2.39 2.08; H10 0.14 1.60 2.75; H11 0.48 3.18 2.17; C12 -1.61 2.85 2.71; H13 -1.52 3.02 3.79; H14 -1.95 3.79 2.24; H15 -2.41 2.11 2.55; C16 2.58 0.29 2.96; H17 1.94 0.31 3.85; H18 2.96 1.30 2.75; H19 3.42 -0.39 3.13; O20 1.81 -0.18 1.83; Zr(s) 0.07 -0.22 -1.51; Al(s) 2.51 -0.62 0.12; Al(s) 0.57 -2.68 -0.05; Al(s) -2.54 0.32 -0.36; Al(s) -0.46 2.39 -0.03"}, "doubts": ["Some of these results are doubtful; see the notes after them."], "notes_on_the_results": {"doubts": ["In DFT 3 of its 5 starts didn't stay whole, and the lowest of those became Al(C2H5)(CH3O)* + C2H5*, so this minimum may be a high and short-lived one, whose energy is no guide to how strongly the face binds it."]}, "run_times": ["a search for a fragment's poses with the learned potential PET-MAD (104 atoms): 1,505 s on 16 vCPUs (Intel Xeon).", "relaxations with a learned potential, and not DFT (104 atoms): 54 s on one shared H100.", "rev-vdW-DF2 relaxation of a slab, 6 runs (84 to 104 atoms): 34 to 542 s each on 16 vCPUs (AMD EPYC, Intel Xeon).", "rev-vdW-DF2 single point on a slab, with a search for lower electronic states, 4 runs (84 to 104 atoms): 20 to 491 s each on 16 vCPUs (AMD EPYC, Intel Xeon).", "r²SCAN+rVV10 single point on a slab, with a search for lower electronic states, 2 runs (84 to 104 atoms): 112 to 304 s each on 16 vCPUs (AMD EPYC, Intel Xeon).", "optB88-vdW single point on a slab, with a search for lower electronic states, 2 runs (84 to 104 atoms): 40 to 71 s each on 16 vCPUs (AMD EPYC).", "RPBE single point on a slab, with a search for lower electronic states, 2 runs (84 to 104 atoms): 30 to 101 s each on 16 vCPUs (AMD EPYC, Intel Xeon).", "rev-vdW-DF2 force constants of an adsorbate by finite differences in the DFT code, 4 runs (104 atoms): 357 to 1,149 s each on 16 vCPUs (AMD EPYC, Intel Xeon)."]}